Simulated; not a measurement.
{"formula": "MgAl4O7", "space_group": "C2/c", "property": "Seebeck coefficient against doping and temperature", "of": {"carriers": "electrons"}, "method": {"name": "Boltzmann equation at a constant relaxation time, on HSE06's bands with spin–orbit coupling, as our own script fitted them to its levels and r²SCAN's", "program": "The DFT code and BoltzTraP2 26.3.1"}, "notes": ["BoltzTraP2 interpolated the bands from 158 k-points that symmetry leaves distinct, and misses further points near the edges by about 2 meV.", "Each mass is that of one parabolic band with as many electrons and the same conductivity or Seebeck coefficient.", "The values without an axis are for grains of all orientations side by side. In so low a symmetry the axes are the conductivity's principal ones, which are found anew at each doping and temperature.", "While one sign of carrier conducts, the coefficient depends on how the relaxation time changes with energy, and not on its length. The second set of values has scattering in proportion to the density of states, which in doped crystals missed measurements by more, nearly always falling short, and sometimes had the wrong sign.", "The highest power factor is sought among the dopings of 10¹⁷ to 10²¹ per cm³ that give the coefficient the carriers' own sign, and leave the Fermi level within 0.5 eV of the gap.", "Doping only moves the Fermi level in the static crystal's bands, which is crude at 10²¹ per cm³. Phonon drag and polarons are left out, and whether the crystal can be so doped or so heated isn't calculated.", "The remaining notes are on the crystal's structure and ground state.", "The gap in r²SCAN is typically 20 to 30% too narrow, by our tests."], "caution": "Some of these results are doubtful; see the notes after them.", "structure": {"cell": {"a": 12.331, "b": 8.648, "c": 5.273, "beta": 105.94}, "sites": [["Mg", "4e", 0, 0.2132, 0.25], ["Al", "8f", 0.1203, 0.4377, 0.7106], ["Al", "8f", 0.1509, 0.0832, 0.8284], ["O", "4e", 0, 0.4599, 0.25], ["O", "8f", 0.1067, 0.2442, 0.6259], ["O", "8f", 0.1078, 0.0786, 0.12], ["O", "8f", 0.1988, 0.4428, 0.0522]], "relaxed_in": "r²SCAN", "starting_structure": "a guess, made by putting other elements into another crystal's structure, and relaxing or resizing it with learned potentials"}, "values": {"net_doping_per_cm3": [1e+18, 1e+19, 1e+20, 1e+21], "seebeck_coefficient_microvolt_per_K": {"300 K": [-378, -190, -57, null], "600 K": [-468, -273, -106, null], "900 K": [-521, -325, -145, null]}, "seebeck_coefficient_with_scattering_by_density_of_states_microvolt_per_K": {"300 K": [-330, -150, -36, null], "600 K": [-420, -228, -73, null], "900 K": [-472, -277, -105, null]}, "seebeck_coefficient_by_axis_microvolt_per_K": {"best conducting": {"300 K": [-378, -190, -57, null], "600 K": [-468, -273, -106, null], "900 K": [-521, -325, -145, null]}, "second": {"300 K": [-378, -190, -56, null], "600 K": [-468, -273, -106, null], "900 K": [-521, -324, -145, null]}, "third": {"300 K": [-379, -190, -57, null], "600 K": [-468, -274, -106, null], "900 K": [-522, -325, -144, null]}}, "conductivity_over_relaxation_time_1e18_per_ohm_m_s": {"300 K": [0.068, 0.68, 6.5, null], "600 K": [0.067, 0.67, 6.5, null], "900 K": [0.066, 0.65, 6.4, null]}, "conductivity_over_relaxation_time_by_axis_1e18_per_ohm_m_s": {"best conducting": {"300 K": [0.069, 0.69, 6.6, null], "600 K": [0.068, 0.67, 6.5, null], "900 K": [0.066, 0.66, 6.4, null]}, "second": {"300 K": [0.068, 0.68, 6.5, null], "600 K": [0.067, 0.67, 6.4, null], "900 K": [0.065, 0.65, 6.3, null]}, "third": {"300 K": [0.068, 0.67, 6.5, null], "600 K": [0.066, 0.66, 6.4, null], "900 K": [0.065, 0.65, 6.3, null]}}, "fermi_level_above_the_conduction_band_bottom_eV": {"300 K": [-0.05, 0.02, 0.19, null], "600 K": [-0.15, -0.02, 0.17, null], "900 K": [-0.27, -0.09, 0.15, null]}, "conductivity_mass_in_electron_masses": {"300 K": [0.41, 0.41, 0.43, null], "600 K": [0.42, 0.42, 0.44, null], "900 K": [0.43, 0.43, 0.44, null]}, "seebeck_mass_in_electron_masses": {"300 K": [0.41, 0.41, 0.41, null], "600 K": [0.41, 0.41, 0.42, null], "900 K": [0.41, 0.41, 0.42, null]}, "highest_power_factor_over_relaxation_time_1e10_W_per_m_K2_s": {"300 K": 2.7, "600 K": 7.4, "900 K": 13}, "doping_at_that_power_factor_per_cm3": {"300 K": 2e+19, "600 K": 7e+19, "900 K": 1e+20}, "seebeck_coefficient_at_that_power_factor_microvolt_per_K": {"300 K": -130, "600 K": -132, "900 K": -135}, "gap_of_these_bands_eV": 6.17}, "ground_state": {"method": "r²SCAN", "program": "dft", "energy_above_hull_meV_per_atom": 54, "magnetic_order": "none"}, "notes_on_the_results": {"notes": ["The bands are r²SCAN's, corrected by a fit to HSE06's own levels at 38 k-points. Near the edges the fit misses a point that is left out of it by about 6 meV, on average.", "The bands have a gap of 6.17 eV, against a gap of 5.12 eV in r²SCAN with spin–orbit coupling.", "Within 0.3 eV of their bottom, the conduction bands have minima at Γ (one valley).", "A null Seebeck coefficient at one doping is where the Fermi level would lie over 0.5 eV beyond the gap, which wasn't calculated."], "on_the_method": {"known_error": "In our only tests with gaps over 1 eV in r²SCAN, on three oxides and TiCoSb, whose gaps reach 2.2 eV, it fell short of all 14 measured coefficients, typically by a third."}}, "run_times": {"this_property": ["r²SCAN+SOC single point with band energies, 4 runs (24 atoms, 36 k-points): from 15 s (bands at 8 k-points) to 47 s (bands at 98 k-points) on 16 vCPUs (AMD EPYC), summing to 1.8 min.", "Gaussian-process model of a hybrid's correction to the bands, 3 runs: 1 to 2 s each on 4 vCPUs (Intel Xeon), summing to 4 s.", "HSE06+SOC single point with band energies, 2 runs (24 atoms, 18 k-points, light settings): 2.4 min (bands at 12 k-points) and 3.4 min (bands at 18 k-points) on 16 vCPUs (AMD EPYC).", "BoltzTraP2, band interpolation and Boltzmann transport (24 atoms, 12 bands, 158 irreducible k-points): 5 s on 4 vCPUs (Intel Xeon).", "BoltzTraP2, band interpolation and search for valleys (24 atoms, 12 bands, 158 irreducible k-points): 2 s on 4 vCPUs (Intel Xeon).", "Together these used 2.0 vCPU-hours."]}}